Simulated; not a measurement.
{"formula": "La3CoZn", "space_group": "C2/m", "property": "orbital make-up of the electronic states", "method": {"name": "r²SCAN, with Löwdin's projections of the states", "program": "our DFT code", "known_error": "In our tests on 61 crystals, our DFT code and VASP agreed within 0.05 eV on a centre and 1 point on a share nine times in ten, but another choice of orbitals often changes a share by 10 to 60% of itself, and typically moves a centre by 0.1 eV, or by 0.3 for an early metal's d and 0.7 for a metal's p."}, "notes": ["Our DFT code projects the states on free atoms' orbitals, made orthogonal by Löwdin's method, and our own script averages over energy, so counts and shares are approximate.", "A shell's centre is the mean energy of the middle 80% of its filled states, over all its element's atoms, and its marks are the means around their 10% and 90% points. Its count includes its share of the bonds, so a formally empty shell has one too.", "In our tests against measurement (in arXiv:1505.05245 and arXiv:2007.11150), r²SCAN put the d states of Zn and Cd 1.6 to 3.2 eV too high.", "Energies are from the Fermi level, and states are counted down to −12 eV, or −17 for La 5d and Zn 3d. A shell may have gaps between its marks, so its centre is a mean and needn't be a level. Weight in a distant band can pull a mark far out, and the centre too.", "Densities of states are of both spins, and are converged to about 5%, except beside narrow peaks and in dips. Those at the Fermi level are averaged over about 0.1 eV, so beside a steep edge they take in its tail.", "The rest of the states lies in shells that aren't named, such as most elements' outer s, or in no orbital, as between the atoms. Most metals' empty p shells aren't projected on, so their neighbours' counts and shares take in part of that weight.", "The d shell of La is wide enough to take in part of the neighbours' states, so its weight in the filled states and at the Fermi level can be too high.", "The f shell of La is empty in the free atom, so its count is mixed in from other states, and its weight in the filled states and at the Fermi level depends much on the projection.", "The remaining notes are on the crystal's structure and ground state.", "r²SCAN puts the magnetic metals Cr, Fe and Co too low in energy beside many of their compounds, so one that has been made can seem unstable, most of all where that element is among its competing phases."], "structure": {"cell": {"a": 11.533, "b": 5.323, "c": 9.43, "beta": 112.7}, "sites": [["La", "4i", 0.115, 0, 0.2665], ["La", "4i", 0.1563, 0, 0.649], ["La", "4i", 0.3749, 0, 0.0765], ["Co", "4i", 0.0921, 0, 0.9397], ["Zn", "4i", 0.4161, 0, 0.5532]], "relaxed_in": "r²SCAN", "starting_structure": "a calculated one from the Alexandria database"}, "values": {"filled_shells": {"La 5d": {"electrons_per_atom": 2.5, "centre_eV": -1.5, "lower_mark_eV": -3.4, "upper_mark_eV": -0.3}, "La 4f": {"electrons_per_atom": 0.2, "centre_eV": -1.18, "lower_mark_eV": -2.4, "upper_mark_eV": -0.2}, "Co 3d": {"electrons_per_atom": 7.9, "centre_eV": -1.71, "lower_mark_eV": -2.4, "upper_mark_eV": -0.9}, "Zn 3d": {"electrons_per_atom": 9.9, "centre_eV": -7.09, "lower_mark_eV": -7.4, "upper_mark_eV": -6.9}}, "states_at_the_fermi_level_per_eV_per_atom": 0.68, "mean_states_per_eV_per_atom_in_ranges_from_the_fermi_level": {"−1.5 to 0 eV": 1.13, "−0.3 to 0 eV": 0.78, "0 to 0.3 eV": 0.84, "0 to 1.5 eV": 1.04}, "shares_at_the_fermi_level_percent": {"La 5d": 62, "Co 3d": 11, "La 4f": 8, "the rest": 19}, "states_at_the_fermi_level_per_eV_per_atom_of_its_element": {"La 5d": 0.71, "La 4f": 0.089, "Co 3d": 0.36, "Zn 3d": 0.01}}, "ground_state": {"method": "r²SCAN", "program": "our DFT code", "energy_above_hull_meV_per_atom": 57, "magnetic_order": "none"}, "notes_on_the_results": {"notes": ["Within 1.5 eV of the Fermi level the density of states, per eV and atom and averaged over about 0.1 eV, is highest (1.47) at −1.15 eV. It stays above half of that from −2.43 to −0.12 eV, which reaches beyond those 1.5 eV. Within 1.5 eV of the Fermi level it is lowest (0.65) at −0.05 eV."]}, "run_times": {"this_property": ["Our DFT code, r²SCAN single point with density of states (10 atoms, 8×8×8 k-mesh, 15×15×15 k-mesh for the density of states): 2.2 min on 16 vCPUs (AMD EPYC)."]}}